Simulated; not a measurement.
{"material": "amorphous SiO₂/largely crystalline HfO₂ with an oxide layer of 75% Yb and 25% Ba", "family": "dipole layers between amorphous silica and largely crystalline hafnia", "design": {"dopant": "Ba", "codopant": "Yb", "share": 75}, "added_cations_1e14_per_cm2": {"Ba": 1.81, "Yb": 5.44}, "method": "Learned potentials made this structure. NEP89 quenched the two films, and PET-MAD relaxed them, and then, with every mass set to 25 u, melted the middle of the stack at 5000 K, held it at 3200 K for 4.5 ps, cooled it to 1400 K in 9 ps and then to 100 K, and relaxed it. r²SCAN in VASP at 420 eV (PAW, Γ point, dipole correction) then relaxed it for up to 12 steps, towards 0.12 eV/Å. Atoms tagged 0 stayed where the potentials put them, and those tagged 2 moved as one body. A threshold shift is the vacuum step of a blank, which is the same stack with a layer of HfO₂, less this stack's. The learned potential is poor for open 4f shells, so it melted Lu in place of Yb, and only the DFT relaxation tells the two apart. There Yb is trivalent, with its 4f electrons held in the core, so their levels are left out of the gap. Our DFT code has no PAW file of Eu, Gd or Yb with 4f in the core, so VASP calculated these cells. The undoped ones are our DFT code's.", "check_against_measurements": "This method missed its check: for six elements, differences between mean shifts were 0.32 V off, where 0.25 was allowed and predicting no change gives 0.44. That supports a large change's direction, and not its size. The other quantities are unchecked. No measured shift was compared for Ba. No measured shift was compared for Yb.", "limits": "There is no silicon channel, gate metal or fixed charge, and the layer was put at the interface by hand. The potentials have no explicit long-range electrostatics. PET-MAD's energies favour large dipoles more than r²SCAN's do, so it probably exaggerates differences between layers. The slab's free faces can set its gap. The melt's height is fixed by an assumed volume for each oxide, which the added thickness mostly repeats.", "note": "This is one small glass. Its step scatters from glass to glass by 0.6 to 1.2 V, depending on the layer, so only the mean of many is a prediction. A state's shares are of its weight inside VASP's PAW spheres, and another division would give other shares.", "zero_of_the_shifts": "The blank only adds HfO₂ to HfO₂, which should shift nothing, yet its vacuum step lies 0.26 ± 0.05 V from that of the stack with no layer, for an unknown cause. So the zero of these shifts is unsure by about that much, and those from the blank were mostly more negative than the measured ones.", "threshold_shift_of_all_cells_V": {"mean": -0.688, "standard_error": 0.084, "cells": 128, "mean_from_the_stack_with_no_layer": -0.423}, "r2SCAN": {"vacuum_step_hafnia_less_silica_eV": -0.892, "slab_gap_eV": 4.305, "highest_filled_state_shares": {"O": 0.9, "Si": 0.0, "Hf": 0.09, "Yb": 0.01, "Ba": 0.0}, "lowest_empty_state_shares": {"O": 0.14, "Si": 0.0, "Hf": 0.86, "Yb": 0.0, "Ba": 0.0}, "threshold_shift_V": -1.107, "largest_force_left_eV_per_angstrom": 1.546, "dopants": {"Ba": {"effective_coordination_number": 5.29, "oxygen_bond_angstrom": 2.721, "share_of_its_oxygens_on_Si": 0.54, "share_of_its_oxygens_on_Hf": 0.46}, "Yb": {"effective_coordination_number": 5.08, "oxygen_bond_angstrom": 2.206, "share_of_its_oxygens_on_Si": 0.52, "share_of_its_oxygens_on_Hf": 0.57}}, "Si_O_Si_bridges": 41, "oxygens_on_one_Si": 15, "O_O_bonds": 0}, "HSE06_on_that_structure": {"slab_gap_eV": 5.342}, "structure_from_the_learned_potentials": {"cell_angstrom": [10.5, 10.5, 29.0], "elements": "O O O O Si O O Si O O O Si O O Si O O Si O O O O O O O O O O Si O Si O Si O O Si O Si O O O O Si O Si O O Si O O Si Si Si O O Si O O O O O Si Si O Si Si O Si Si Si O O O O O O O O O O O Hf Hf O Hf Hf O O O O O O O O O O O O O Hf O Hf O Hf O O O Hf O O O O Hf O O O O O Hf O Hf O Hf Hf Hf Hf Hf Hf Hf Hf O O O Hf Hf O O Hf O O O Hf O Hf O Yb Yb Yb O O Yb O O O O Yb Ba O Yb O O Ba O", "tags": "1011110101001111001100110100100110001000100101010101011100000001010010011121111122212121112221212222221212111222111122121121111121221222222211121111111111111111111", "positions_angstrom": [[0.94, 1.942, 9.782], [8.316, 8.392, 5.362], [4.677, 4.115, 11.989], [1.801, 0.225, 12.258], [0.977, 1.6, 16.643], [9.115, 6.002, 10.161], [6.318, 6.711, 5.183], [4.477, 5.98, 16.343], [1.421, 1.264, 5.437], [6.498, 0.608, 10.244], [6.534, 1.057, 5.862], [5.37, 5.598, 5.875], [5.284, 8.868, 9.939], [4.323, 5.025, 9.446], [7.74, 8.34, 12.953], [7.917, 7.129, 16.479], [9.181, 1.003, 5.503], [1.27, 0.757, 8.734], [7.792, 9.911, 12.318], [9.03, 1.109, 10.694], [0.269, 9.429, 5.638], [5.67, 9.144, 5.67], [7.5, 7.424, 11.646], [3.306, 7.39, 9.132], [2.613, 5.385, 7.478], [6.699, 5.148, 10.621], [7.86, 4.992, 8.039], [8.038, 2.604, 7.22], [5.109, 5.142, 10.873], [3.978, 0.631, 5.638], [2.709, 4.539, 6.094], [6.506, 8.102, 13.993], [4.131, 7.876, 10.441], [3.137, 3.019, 6.391], [5.168, 0.045, 7.935], [8.206, 8.943, 8.262], [1.526, 9.957, 9.699], [0.126, 0.5, 6.021], [1.202, 4.577, 5.502], [2.591, 0.856, 7.807], [3.432, 6.317, 13.864], [9.595, 8.329, 7.684], [6.825, 8.054, 5.945], [4.715, 6.705, 11.357], [2.78, 1.459, 6.306], [3.847, 0.476, 10.343], [8.992, 4.563, 5.7], [7.954, 5.887, 11.355], [10.44, 6.802, 5.709], [1.782, 0.393, 19.795], [10.389, 5.257, 6.182], [2.535, 10.195, 10.968], [3.793, 6.082, 8.319], [9.055, 7.928, 13.765], [9.394, 3.529, 9.662], [7.909, 10.458, 10.762], [3.939, 5.173, 5.206], [8.042, 10.459, 7.697], [7.034, 8.044, 7.574], [0.086, 0.824, 7.633], [4.993, 6.322, 7.276], [9.786, 8.22, 6.068], [7.77, 4.099, 6.69], [8.279, 9.168, 9.843], [9.235, 4.966, 8.909], [5.182, 10.448, 9.557], [6.305, 4.276, 6.031], [5.329, 0.082, 6.312], [10.07, 2.395, 10.585], [7.97, 1.132, 6.585], [10.423, 5.112, 7.817], [3.149, 8.704, 11.477], [2.181, 0.485, 16.797], [9.833, 3.677, 20.163], [5.75, 7.21, 23.762], [9.712, 0.236, 20.157], [4.482, 3.806, 20.115], [4.564, 2.393, 17.777], [4.693, 0.268, 20.17], [3.028, 9.434, 14.826], [8.512, 1.959, 22.0], [1.792, 8.956, 23.389], [4.379, 0.207, 22.29], [0.107, 5.56, 14.892], [9.626, 3.709, 22.289], [5.9, 5.439, 19.714], [5.791, 5.454, 21.806], [8.079, 10.467, 16.349], [9.97, 8.959, 18.178], [6.717, 3.709, 18.798], [8.192, 7.205, 23.815], [2.94, 0.206, 23.813], [3.264, 5.457, 22.001], [1.561, 7.539, 16.223], [0.499, 7.209, 23.761], [10.195, 7.155, 20.108], [5.75, 3.706, 23.764], [0.542, 8.955, 21.804], [2.94, 3.706, 23.817], [1.792, 5.456, 23.389], [8.191, 0.206, 23.813], [7.044, 8.956, 23.39], [10.093, 5.681, 17.861], [1.793, 1.954, 23.389], [7.313, 8.88, 18.568], [0.541, 5.457, 21.803], [10.312, 1.386, 17.82], [0.82, 9.14, 19.711], [4.848, 7.235, 20.052], [3.263, 1.958, 22.0], [8.514, 8.956, 22.0], [8.512, 5.458, 21.999], [8.776, 7.255, 18.252], [5.615, 10.416, 14.932], [2.104, 5.59, 18.49], [4.455, 7.565, 16.154], [8.191, 3.708, 23.816], [5.79, 1.948, 21.807], [1.162, 5.682, 16.512], [0.54, 1.948, 21.805], [3.139, 3.854, 18.318], [7.57, 6.314, 19.465], [7.043, 1.955, 23.391], [5.493, 9.07, 19.47], [2.877, 8.974, 16.856], [8.66, 0.072, 18.205], [0.553, 1.884, 19.754], [0.501, 5.25, 19.701], [4.378, 3.708, 22.293], [5.61, 2.045, 19.558], [2.94, 7.206, 23.814], [5.791, 8.954, 21.806], [2.32, 8.462, 18.709], [9.629, 0.208, 22.288], [7.043, 5.456, 23.391], [3.263, 8.957, 22.0], [0.5, 3.708, 23.759], [4.378, 7.208, 22.29], [5.75, 0.208, 23.762], [0.499, 0.207, 23.761], [8.059, 3.929, 15.864], [6.373, 3.829, 16.731], [4.784, 9.52, 17.645], [9.629, 7.207, 22.288], [7.122, 0.999, 19.006], [4.137, 1.181, 15.61], [4.195, 4.285, 13.984], [6.553, 8.984, 16.175], [10.461, 2.796, 12.078], [5.59, 2.74, 15.274], [8.524, 5.794, 14.779], [1.849, 3.45, 19.768], [3.172, 4.99, 16.195], [5.671, 5.347, 15.436], [3.06, 2.498, 14.242], [1.292, 1.881, 13.391], [7.818, 1.551, 14.357], [4.942, 5.364, 17.828], [4.363, 8.148, 13.833], [8.303, 5.201, 12.753], [0.28, 1.552, 15.193], [1.036, 7.774, 13.604], [1.654, 3.048, 17.079]]}, "structure_after_r2SCAN": {"cell_angstrom": [10.5, 10.5, 29.0], "elements": "O O O O Si O O Si O O O Si O O Si O O Si O O O O O O O O O O Si O Si O Si O O Si O Si O O O O Si O Si O O Si O O Si Si Si O O Si O O O O O Si Si O Si Si O Si Si Si O O O O O O O O O O O Hf Hf O Hf Hf O O O O O O O O O O O O O Hf O Hf O Hf O O O Hf O O O O Hf O O O O O Hf O Hf O Hf Hf Hf Hf Hf Hf Hf Hf O O O Hf Hf O O Hf O O O Hf O Hf O Yb Yb Yb O O Yb O O O O Yb Ba O Yb O O Ba O", "tags": "1011110101001111001100110100100110001000100101010101011100000001010010011121111122212121112221212222221212111222111122121121111121221222222211121111111111111111111", "positions_angstrom": [[1.018, 1.955, 9.776], [8.316, 8.392, 5.362], [4.624, 4.18, 12.013], [1.745, 0.188, 12.131], [0.872, 2.336, 16.566], [9.055, 6.084, 10.102], [6.318, 6.711, 5.183], [4.299, 6.739, 15.787], [1.421, 1.264, 5.437], [6.513, 0.732, 10.11], [6.534, 1.057, 5.862], [5.37, 5.598, 5.875], [5.331, 8.929, 9.991], [4.341, 5.006, 9.42], [7.669, 8.614, 12.813], [7.989, 7.915, 16.253], [9.181, 1.003, 5.503], [1.27, 0.757, 8.734], [7.746, 10.142, 12.183], [9.085, 1.189, 10.548], [0.269, 9.429, 5.638], [5.67, 9.144, 5.67], [7.409, 7.524, 11.629], [3.368, 7.422, 9.116], [2.613, 5.385, 7.478], [6.714, 5.137, 10.687], [7.86, 4.992, 8.039], [8.038, 2.604, 7.22], [5.111, 5.141, 10.852], [3.978, 0.631, 5.638], [2.709, 4.539, 6.094], [6.456, 8.584, 13.884], [4.189, 7.891, 10.441], [3.137, 3.019, 6.391], [5.168, 0.045, 7.935], [8.206, 8.943, 8.262], [1.527, 9.909, 9.619], [0.126, 0.5, 6.021], [1.202, 4.577, 5.502], [2.591, 0.856, 7.807], [3.709, 6.934, 14.153], [9.595, 8.329, 7.684], [6.825, 8.054, 5.945], [4.699, 6.68, 11.323], [2.78, 1.459, 6.306], [3.843, 0.512, 10.312], [8.992, 4.563, 5.7], [7.941, 6.004, 11.349], [10.44, 6.802, 5.709], [1.595, 1.351, 19.582], [10.389, 5.257, 6.182], [2.537, 10.184, 10.872], [3.793, 6.082, 8.319], [9.028, 8.23, 13.558], [9.507, 3.604, 9.747], [7.925, 10.602, 10.64], [3.939, 5.173, 5.206], [8.042, 10.459, 7.697], [7.034, 8.044, 7.574], [0.086, 0.824, 7.633], [4.993, 6.322, 7.276], [9.786, 8.22, 6.068], [7.77, 4.099, 6.69], [8.294, 9.233, 9.83], [9.235, 4.966, 8.909], [5.194, 10.494, 9.541], [6.305, 4.276, 6.031], [5.329, 0.082, 6.312], [10.173, 2.416, 10.611], [7.97, 1.132, 6.585], [10.423, 5.112, 7.817], [3.184, 8.743, 11.439], [2.049, 1.206, 16.721], [9.726, 4.649, 19.938], [5.595, 8.197, 23.52], [9.537, 1.211, 19.94], [4.361, 4.744, 19.897], [4.495, 3.213, 17.631], [4.431, 1.236, 19.968], [2.74, 10.247, 14.698], [8.358, 2.945, 21.758], [1.638, 9.942, 23.146], [4.224, 1.194, 22.047], [0.061, 6.115, 14.776], [9.471, 4.695, 22.047], [5.688, 6.416, 19.415], [5.636, 6.44, 21.564], [7.819, 11.378, 16.198], [9.814, 9.881, 17.96], [6.616, 4.48, 18.677], [8.037, 8.191, 23.572], [2.785, 1.193, 23.571], [3.109, 6.444, 21.759], [1.558, 8.163, 16.013], [0.344, 8.195, 23.518], [10.032, 8.101, 19.882], [5.595, 4.693, 23.522], [0.387, 9.941, 21.561], [2.786, 4.693, 23.574], [1.637, 6.443, 23.146], [8.036, 1.192, 23.57], [6.89, 9.942, 23.148], [10.053, 6.525, 17.696], [1.638, 2.941, 23.146], [7.211, 9.634, 18.246], [0.386, 6.444, 21.56], [10.109, 2.2, 17.643], [0.642, 10.122, 19.5], [4.82, 8.262, 19.763], [3.108, 2.944, 21.758], [8.36, 9.942, 21.757], [8.357, 6.444, 21.756], [8.719, 8.082, 18.078], [5.41, 10.83, 14.695], [2.064, 6.459, 18.305], [4.43, 8.379, 16.068], [8.036, 4.694, 23.574], [5.636, 2.935, 21.564], [1.11, 6.326, 16.379], [0.385, 2.934, 21.562], [3.089, 4.712, 18.153], [7.437, 7.077, 19.132], [6.888, 2.941, 23.148], [5.449, 10.158, 19.236], [2.746, 9.672, 16.726], [8.476, 0.902, 18.036], [0.42, 2.883, 19.504], [0.459, 6.174, 19.517], [4.223, 4.694, 22.05], [5.518, 2.942, 19.431], [2.786, 8.193, 23.572], [5.636, 9.941, 21.564], [2.103, 9.312, 18.542], [9.474, 1.194, 22.045], [6.888, 6.443, 23.148], [3.108, 9.943, 21.757], [0.345, 4.695, 23.516], [4.223, 8.195, 22.048], [5.596, 1.194, 23.52], [0.344, 1.193, 23.518], [8.01, 4.6, 15.874], [6.253, 4.564, 16.642], [4.635, 10.487, 17.413], [9.474, 8.194, 22.045], [6.797, 1.492, 19.019], [4.22, 1.713, 15.714], [4.247, 4.584, 13.985], [6.558, 9.627, 15.999], [10.555, 2.688, 12.142], [5.606, 3.311, 15.189], [8.464, 6.373, 14.738], [1.747, 4.408, 19.637], [3.075, 5.54, 16.073], [5.672, 5.941, 15.241], [3.019, 2.928, 14.364], [1.513, 1.766, 13.471], [8.217, 2.646, 14.188], [4.852, 6.162, 17.519], [4.339, 9.103, 13.851], [8.384, 5.379, 12.767], [0.196, 2.272, 15.102], [0.994, 8.227, 13.461], [1.479, 3.78, 17.105]]}, "run_times": ["melt and quench of 2 cells with the learned potential PET-MAD, 64 runs (163 atoms): 3,443 to 9,035 s each on 4 vCPUs (AMD EPYC, Intel Xeon).", "r²SCAN relaxation in VASP, 128 runs (163 atoms): 1,469 to 5,126 s each on 16 vCPUs (AMD EPYC, Intel Xeon).", "HSE06 single point in VASP, 4 runs (163 atoms): 1,320 to 2,649 s each on 16 vCPUs (AMD EPYC, Intel Xeon)."]}